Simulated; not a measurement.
{"what": "The least recoil energy that knocks H₂O off a surface, as in sputtering and in the ion step of plasma atomic layer etching", "surface": "bare amorphous InGaZnO₄, then modified (added HCl: 7 in the cell, or 6.0 per nm²)", "kick": "It's given to the group H₂O, led by its O, along the outward normal. All its atoms get the same velocity, whereas a real collision usually hits one. Of a recoil of the O alone, only 89% would be the motion of the group as a whole, so its threshold could be quite different.", "series": "Other records change the material, its ending, the modifier, its coverage, the kicked atoms or the angle.", "method": "Born–Oppenheimer molecular dynamics in plane-wave PAW DFT, with r²SCAN in VASP, a cutoff of 400 eV and no dipole correction. It has Γ alone, Gaussian smearing of 0.08 eV, whose free energy it follows, and the PAW files Cl, Ga_d, H, In_d, O and Zn.", "search": "The kicked atoms are given one common velocity, and the rest start still, at 0 K. Velocity Verlet moves them on VASP's forces, with no thermostat and a time step that keeps each move under about 0.1 Å. As bonds stretch, the electrons are solved again from spin-polarised starts, and a lower state is taken. A trial near the threshold then goes back to about where that state became the lower. The energy that it still gains is added to the outward motion of the kicked atoms and their ligands. A trial ends once the leading atom has turned back, or has come clear, with whatever it carries, by 2.5 Å more than the covalent radii's sum and at least 4 Å, or by 0.8 Å less once it's over the whole slab and pulled by under 0.2 eV/Å. One that does neither in 1.6 ps or 700 steps, or that nears the slab's next image, counts as not leaving. One that is clear counts as leaving if it has energy to spare. That is its kinetic energy along the normal, less the binding that remains and the numerical drift of the total energy, of which a hot molecule, or one with atoms that weren't kicked, is charged only its rise's share. The binding comes from the slab and the fragment calculated apart, each neutral and as it stands. Kicks are tried until one that takes it off and one that doesn't lie within 6%. That assumes that a stronger kick never does less, which can fail where the atom runs into others or can take them with it. Where that seemed likely, a weaker kick was tried too.", "limits": "This is one site and one direction, and counts only the first flight. What leaves is taken to be neutral, and the electrons stay in their lowest state that was found. Their total spin is free to change, which a real flight may be too quick for, and would then cost more. There are no vibrations, which would spread the threshold, and no spin–orbit coupling, which would lower it for a heavy open-shell atom. It isn't the ion energy at which sputtering begins, since an ion passes on only part of its energy, and that has to be turned outwards.", "check_against_measurements": "Three thresholds in r²SCAN were checked against electron-beam damage. A threshold's largest part is the energy to free an atom, which was checked by 24 elements' cohesive energies, without zero-point or spin–orbit terms. In r²SCAN those are a mean of 0.36 eV (6%) off, and the differences between elements 0.51 eV (25%), of which 94% have the right sign. The three thresholds meet the marks that were set beforehand, and those differences miss theirs, of 20%. Neither check has a surface of this sort, so it's unchecked.", "slab": "Ga₁₂In₁₂Zn₁₂Cl₇H₁₃O₅₁, over 116 Å². The slab was cut from a glass that the learned potential PET-MAD-S 1.6 quenched from the melt, and that r²SCAN+rVV10 relaxed to zero stress. Its lower part is held, and carries three split water molecules. That potential placed the water, and annealed the slab, and r²SCAN+rVV10 then chose among several forms. Of the surface before its modification: This is one patch of 1.2 nm² of one glass, whose sites differ from each other and from other patches'. The modified layer is the lowest, in r²SCAN+rVV10 in our DFT code, of those that learned potentials proposed after 10,162 trial structures. A plasma leaves a layer that is less ordered, and often thicker. Its lattice is r²SCAN+rVV10's, from our DFT code. Its free atoms were relaxed in r²SCAN in VASP, to a largest force of 0.04 eV/Å.", "threshold_in_r²SCAN": {"eV": 2.79, "between_eV": [2.783, 2.936], "found": "where the spare energy vanishes, by interpolation", "the_O_leaves_just_above_it_as": "H₂O", "ratio_to_the_frozen_removal_energy": 1.02}, "the_kicked_atoms": {"about": "In r²SCAN, before the kick. Bonds are judged by distance, up to 1.25 times the covalent radii's sum, but none is counted between a compound's cations, and only one for an H on a non-metal. Bader's charges scatter by about 0.1 e between like atoms.", "kicked_mass_Da": 18.0, "depth_of_the_O_under_the_highest_atom_Å": 1.87, "bonds_to_the_rest_Å": {"O–Ga": [1.92]}, "bonds_within_the_group_Å": {"O–H": [1.0, 1.03]}, "Bader_charges_e": {"the_kicked_O": -1.34, "the_whole_group": 0.03, "mean_of_the_atoms_that_hold_it": {"Ga": 1.9}}, "the_slab's_gap_on_these_k_points_eV": 2.16}, "frozen_removal_energy": {"about": "The energy to take the kicked atoms far away with every atom frozen, theirs and the slab's, as single points on the r²SCAN structure. The slab and the free atoms are each neutral, and each the lowest that a few starting spins led to. The other methods start from r²SCAN's electronic states, and only rVV10 has long-range dispersion. Nothing relaxes, so it's more than a desorption energy.", "eV": {"r²SCAN": 2.74, "r²SCAN+rVV10": 2.89, "PBEsol": 2.69, "RPBE": 1.87, "HSE06": 2.61}, "the_methods": "agree that it costs energy", "spread_eV": 1.02, "spread_%_of_r²SCAN's": 37.2, "moments_in_r²SCAN_μB": {"free H₂O": 0, "the slab that is left": 0.0}}, "trials_in_r²SCAN": [{"kick_eV": 2.783, "outcome": "H₂O comes clear, but would fall back", "after_fs": 196, "steps_calculated": 131, "highest_rise_of_the_group's_centre_Å": 3.67, "binding_that_remains_eV": 0.05, "spare_eV": -0.01, "drift_of_the_total_energy_%_of_the_kick": 8.1}, {"kick_eV": 2.936, "outcome": "H₂O leaves", "after_fs": 198, "steps_calculated": 132, "highest_rise_of_the_group's_centre_Å": 4.51, "binding_that_remains_eV": 0.04, "spare_eV": 0.14, "drift_of_the_total_energy_%_of_the_kick": 8.1}, {"kick_eV": 3.097, "outcome": "H₂O leaves", "after_fs": 186, "steps_calculated": 124, "highest_rise_of_the_group's_centre_Å": 4.91, "binding_that_remains_eV": 0.06, "spare_eV": 0.25, "drift_of_the_total_energy_%_of_the_kick": 7.5}, {"kick_eV": 4.13, "outcome": "H₂O leaves", "after_fs": 66, "steps_calculated": 47, "highest_rise_of_the_group's_centre_Å": 3.13, "kinetic_energy_along_the_normal_eV": 1.47, "binding_that_remains_eV": 0.08, "spare_eV": 1.27, "drift_of_the_total_energy_%_of_the_kick": 4.1}], "the_slowest_flight_that_left": {"about": "In r²SCAN, after the kick of 2.936 eV. The rise, the kinetic energy and the pull are along the normal, for the centre of mass of the kicked atoms with any ligands that hung on them, less any that have broken away. Their moment is that within the PAW spheres, which hold only part of it.", "columns": ["fs", "rise_Å", "kinetic_energy_eV", "the_cell's_potential_energy_eV", "pull_back_eV_per_Å", "moment_μB"], "rows": [[10.3, 0.55, 2.21, 0.71, 1.97, 0.0], [20.8, 1.0, 1.38, 1.41, 1.54, 0.0], [35.8, 1.5, 0.79, 1.83, 0.85, 0.0], [55.3, 2.0, 0.47, 2.15, 0.45, 0.0], [80.8, 2.51, 0.31, 2.32, 0.2, 0.0], [110.8, 3.02, 0.25, 2.34, 0.04, 0.0], [140.8, 3.52, 2.35, -0.09, 0.0], [169.3, 4.02, 0.28, 2.4, 0.01, 0.0], [197.8, 4.51, 2.5, -0.02, 0.0]], "hardest_pull_eV_per_Å": 1.99, "at_a_rise_of_Å": 0.62, "as_H₂O_comes_clear": {"angle_from_the_normal_deg": 14, "kinetic_energy_of_its_sideways_motion_eV": 0.02, "kinetic_energy_of_its_rotation_and_vibration_eV": 0.14, "kinetic_energy_of_the_slab_eV": 0.24, "largest_move_of_an_atom_of_the_slab_Å": 0.6}}, "tests_of_the_method": {"The frozen removal energy in r²SCAN on a shifted 2×2 mesh": {"eV": 2.73, "difference_eV": -0.01, "difference_%": -0.4}}, "structure": {"about": "In Å, with atoms counted from 0.", "cell": [[10.829, 0.0, 0.0], [0.318, 10.751, 0.0], [0.0, 0.0, 26.7]], "symbols": ["O", "O", "Zn", "Zn", "O", "In", "In", "O", "O", "O", "Zn", "O", "O", "In", "Ga", "Ga", "O", "O", "O", "O", "O", "Zn", "O", "In", "In", "O", "O", "O", "O", "In", "O", "In", "Zn", "O", "Ga", "Zn", "In", "O", "Zn", "O", "O", "H", "H", "O", "H", "H", "O", "H", "H", "In", "O", "O", "O", "O", "Ga", "O", "O", "Zn", "O", "O", "Ga", "O", "O", "O", "O", "Ga", "Ga", "In", "Zn", "O", "Zn", "In", "In", "Ga", "O", "O", "O", "O", "Ga", "O", "O", "Zn", "O", "Zn", "O", "O", "O", "O", "O", "Ga", "O", "Ga", "Ga", "H", "H", "H", "Cl", "Cl", "Cl", "Cl", "H", "Cl", "H", "H", "Cl", "Cl", "H"], "positions": [[8.868, 9.608, 3.05], [4.489, 2.702, 5.114], [3.717, 7.121, 3.902], [6.086, 3.032, 4.03], [6.423, 4.947, 3.963], [3.377, 4.463, 5.578], [2.622, 1.39, 5.402], [1.716, 3.176, 5.243], [3.888, 10.652, 4.162], [0.259, 7.92, 5.051], [0.766, 6.134, 4.088], [2.601, 5.678, 4.016], [10.501, 5.272, 5.447], [7.698, 0.346, 4.124], [4.83, 9.322, 5.173], [9.493, 8.29, 4.071], [5.386, 7.717, 4.442], [3.435, 8.628, 6.243], [8.09, 4.944, 6.619], [6.345, 10.305, 5.376], [8.415, 7.617, 5.45], [1.709, 9.127, 5.236], [9.246, 10.39, 5.787], [6.727, 6.307, 5.645], [10.23, 7.105, 6.838], [7.258, 2.042, 5.269], [2.184, 5.177, 7.183], [3.678, 0.929, 7.12], [9.913, 2.411, 6.734], [0.573, 3.853, 6.89], [4.987, 5.459, 6.582], [7.68, 9.351, 6.783], [4.381, 7.154, 7.381], [0.994, 0.127, 5.881], [10.218, 0.599, 6.681], [8.079, 2.971, 6.749], [5.629, 1.426, 6.6], [6.286, 7.765, 7.385], [2.419, 8.978, 7.968], [6.467, 2.804, 7.964], [10.09, 6.826, 2.95], [9.985, 6.903, 2.0], [9.552, 5.044, 5.396], [6.706, 1.677, 2.732], [6.159, 1.301, 2.038], [6.772, 5.285, 3.134], [2.513, 8.651, 3.381], [1.832, 8.44, 2.737], [3.297, 10.146, 3.561], [2.274, 5.425, 9.266], [0.557, 8.528, 7.852], [3.274, 7.318, 8.896], [10.392, 5.51, 8.191], [7.174, 5.723, 9.202], [10.294, 9.337, 9.11], [8.762, 8.33, 8.492], [6.627, 0.094, 8.009], [5.652, 4.57, 8.296], [3.06, 10.12, 9.334], [1.524, 2.369, 8.205], [2.915, 1.227, 8.899], [9.982, 0.348, 8.558], [4.226, 4.633, 9.641], [4.428, 1.759, 9.895], [8.967, 3.395, 9.472], [8.672, 4.939, 8.474], [7.108, 7.544, 9.07], [6.51, 1.299, 9.635], [4.11, 8.563, 10.107], [3.209, 8.859, 11.861], [7.141, 1.18, 13.088], [1.684, 2.668, 12.175], [10.748, 2.155, 9.549], [4.776, 3.364, 10.829], [5.476, 9.213, 12.98], [8.258, 8.054, 11.921], [1.592, 1.296, 10.611], [11.945, 6.621, 10.666], [8.401, 3.514, 11.325], [7.356, 10.956, 11.382], [1.064, 4.082, 10.589], [-0.868, 8.924, 12.444], [9.795, 2.187, 11.54], [1.89, 10.189, 11.101], [3.733, 3.267, 12.376], [6.621, 2.97, 10.999], [6.035, 8.529, 10.181], [9.127, 5.247, 11.719], [10.979, 9.249, 10.813], [7.97, 6.385, 12.718], [0.791, 4.315, 13.174], [6.872, 9.224, 11.663], [11.024, 5.385, 11.716], [4.523, 9.049, 12.621], [5.43, 10.047, 13.527], [11.696, 7.574, 10.684], [8.011, 3.187, 13.698], [8.192, 6.491, 14.846], [8.906, -0.229, 13.889], [5.226, 1.138, 14.251], [9.731, 1.506, 12.233], [12.316, 0.772, 13.664], [0.308, 4.318, 14.011], [2.738, 8.104, 12.25], [5.879, 5.884, 12.261], [0.37, 7.306, 13.446], [4.186, 2.75, 13.078]], "held_atoms": [0, 1, 2, 3, 4, 5, 6, 7, 8, 9, 10, 11, 12, 13, 14, 15, 16, 17, 18, 19, 20, 21, 22, 23, 24, 25, 26, 27, 28, 29, 30, 31, 32, 33, 34, 35, 36, 37, 38, 39, 40, 41, 42, 43, 44, 45, 46, 47, 48], "kicked_atoms": [74, 93, 94], "direction_of_the_kick": [0, 0, 1], "moves_of_over_0.2_Å_by_the_end_of_the_trial_at_2.936_eV": {"O 69": [0.07, 0.29, 0.04], "Zn 70": [-0.31, 0.01, 0.2], "O 74": [1.15, -1.14, 4.54], "O 75": [0.04, -0.01, 0.22], "O 82": [-0.27, -0.21, -0.19], "Ga 91": [0.3, -0.01, -0.26], "H 93": [1.81, -0.16, 5.32], "H 94": [1.73, -1.7, 3.21], "Cl 97": [0.37, -0.42, 0.08], "Cl 99": [-0.22, 0.29, 0.22], "Cl 101": [-0.22, 0.21, 0.1], "H 103": [0.28, 0.41, 0.33], "Cl 104": [0.04, 0.06, 0.3]}}, "run_times": ["r²SCAN relaxation in VASP (107 atoms): 920 s on 32 vCPUs (Intel Xeon).", "single point in VASP (r²SCAN), 8 runs (104 to 107 atoms): 133 to 1,967 s each on 32 vCPUs (AMD EPYC, Intel Xeon).", "single points of a free atom or molecule in VASP, in several spin states (r²SCAN), 5 runs (3 atoms): 33 to 38 s each on 16 vCPUs (AMD EPYC, Intel Xeon).", "a leg of a r²SCAN trajectory in VASP, 7 runs (107 atoms): 2,115 to 4,594 s each on 32 vCPUs (AMD EPYC, Intel Xeon).", "single points in VASP (r²SCAN, r²SCAN+rVV10, PBEsol, RPBE), 2 runs (104 to 107 atoms): 158 to 960 s each on 32 vCPUs (AMD EPYC).", "single points of a free atom or molecule in VASP, in several spin states (r²SCAN, r²SCAN+rVV10, PBEsol, RPBE) (3 atoms): 50 s on 16 vCPUs (AMD EPYC).", "r²SCAN single point in VASP, with Bader's charges by critic2 (107 atoms): 162 s on 32 vCPUs (Intel Xeon).", "single points in VASP (r²SCAN, HSE06), 2 runs (104 to 107 atoms): 600 to 874 s each on 32 vCPUs (AMD EPYC, Intel Xeon).", "single points of a free atom or molecule in VASP, in several spin states (r²SCAN, HSE06) (3 atoms): 57 s on 16 vCPUs (AMD EPYC)."]}